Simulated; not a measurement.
{"formula": "V3MoMn2", "space_group": "P4/mmm", "property": "magnetic ground state among collinear orders", "method": {"name": "r²SCAN", "program": "dft", "known_error": "On metals of V to Ni other than oxides and halides in our tests, it told rightly whether a magnet has a net moment or is an antiferromagnet in 82 of 96, made strong magnets' net moments 14% too large on average, and gave moments to 13 of 22 that have no magnetic order. Its competing phases and elements may have used any of our builds. Put on one zero, their energies agreed within 0.13 meV per atom in nine of ten, but about one magnetic run in fifty ended in another state."}, "notes": ["The moments are spins alone, and a site's is that within a sphere whose radius is about 0.4 of its atom's shortest bond.", "A label such as V1 counts that element's sites, in the structure's order.", "Plain r²SCAN's moments in the antiferromagnetic metals that we tested were about right where the measured ones are large, but 1 to 2 μB too high where those are about 2 μB or less. Plain r²SCAN also gives moments, small or large, to many metals that have no magnetic order.", "r²SCAN's large moments on V made several metals' volumes over 5% too large in our tests."], "caution": "Some of these results are doubtful; see the notes after them.", "values": {"magnetic_order": "antiferromagnetic", "kind_of_order_is_decided_in_this_method": true, "net_moment_μB_per_formula_unit": 0.0, "site_moments_μB": {"V1": [2.01, -2.01], "V2": [1.26, -1.26], "Mn": [2.81, -2.81]}, "list_of_orders": [{"order": "the ground state's order (spins opposed in all of the Mn–V1 pairs at 2.59 Å, all of the Mn–V2 pairs at 2.62 Å and 1/5 of the V2–V2 pairs at 3.02 Å)", "energy_meV_per_magnetic_atom": -14.3}, {"order": "Mn opposed to V (spins opposed in all of the Mn–V1 pairs at 2.59 Å, all of the Mn–V2 pairs at 2.62 Å and none of the V2–V2 pairs at 3.02 Å)", "energy_meV_per_magnetic_atom": 0}, {"order": "spins opposed in all of the Mn–V2 pairs at 2.62 Å and 1/5 of the V2–V2 pairs at 3.02 Å (1.1 μB on only 2/3 of the V)", "energy_meV_per_magnetic_atom": 139}]}, "structure": {"cell": {"a": 3.02, "c": 9.005}, "sites": [["V", "1a", 0, 0, 0], ["V", "2g", 0, 0, 0.3315], ["Mo", "1d", 0.5, 0.5, 0.5], ["Mn", "2h", 0.5, 0.5, 0.1616]], "relaxed_in": "r²SCAN", "starting_structure": "a calculated one from the Alexandria database"}, "ground_state": {"method": "r²SCAN", "program": "dft", "energy_above_hull_meV_per_atom": 26}, "notes_on_the_results": {"notes": ["By their coarse meshes of k-points, the list's energies can be several meV off.", "Spins are opposed in all of the Mn–V1 pairs at 2.58 Å and in all of the Mn–V2 pairs at 2.63 Å. The spins form alternating (001) layers, 1.5 to 3.0 Å apart.", "This is the lowest state found from 31 collinear starts. The list's distances and energies, per V or Mn atom, are from rougher runs with fewer k-points, on the structure relaxed from parallel spins. With the two compared states relaxed and with the full k-points, this state lies 15.5 meV per V or Mn atom below the state that parallel spins led to. Some spins of a parallel start turned over by themselves, so there is no relaxed parallel state to compare with. The list leaves out the state without moments, which lies at +185."]}}